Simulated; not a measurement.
{"formula": "EuHfSi2O7", "space_group": "C2", "property": "Mössbauer parameters", "of": {"nucleus": "151Eu"}, "method": {"name": "r²SCAN", "program": "dft", "known_error": "In our tests its isomer shifts missed 26 measured ones by 1.3 mm/s on average, of a range of 14."}, "notes": ["The parameters are for atoms at rest. Velocities are for the γ ray of 21.54 keV. The coupling is eQVzz, for the ground level's tabulated quadrupole moment Q of +903 mb (Stone, IAEA, INDC(NDS)-0833, 2021).", "The isomer shift is against EuF₃, from the density at the nucleus by a straight line that is fitted to the measured shifts of 26 sites. It spreads the shifts of Eu(II) about half as widely again as they are measured. For Eu(III) it has held only in oxides and a fluoride. Beside Cl and Br, r²SCAN left that ion partly divalent, and its shift 4 mm/s too low. We haven't compared this nucleus's calculated couplings with measured ones.", "Spin–orbit coupling is left out, which can move the gradients at and beside Eu and Hf. In our tests it moved some heavy elements' by next to nothing, and Bi's in Bi₂Se₃ by over half.", "The gradients are those of the magnetic state, whose order, uneven filling of the orbitals or slight distortion can give a site a gradient or an asymmetry that the structure's symmetry forbids.", "The remaining notes are on the crystal's structure and ground state.", "r²SCAN can make the volume of a compound of divalent Eu 5% too small.", "r²SCAN puts europium's filled 4f states too high, so the real gap may be much wider than r²SCAN's.", "With spin–orbit coupling a gap in r²SCAN is usually too narrow, so it needn't be nearer the real one than the gap without.", "r²SCAN can choose the wrong magnetic order, or give one to a crystal that really has none."], "caution": "The crystal's structure or ground state is in some doubt; see the notes after the results.", "structure": {"cell": {"a": 7.002, "b": 8.703, "c": 4.682, "beta": 100.27}, "sites": [["Eu", "2a", 0, 0, 0], ["Hf", "2a", 0, 0.5998, 0], ["Si", "4c", 0.2098, 0.2755, 0.4249], ["O", "2b", 0, 0.2112, 0.5], ["O", "4c", 0.1352, 0.7802, 0.2765], ["O", "4c", 0.1756, 0.4364, 0.2453], ["O", "4c", 0.2223, 0.6424, 0.78]], "relaxed_in": "r²SCAN", "starting_structure": "a calculated one from the Open Quantum Materials Database"}, "values": {"sites": {"Eu": {"isomer_shift_mm_per_s": -12.9, "quadrupole_coupling_mm_per_s": 34.33, "Vzz_1e21_V_per_m2": 27.3, "asymmetry": 0.65, "Vzz_axis": "at 87° to its shortest bond (to O)"}}}, "ground_state": {"method": "r²SCAN", "program": "dft", "energy_above_hull_meV_per_atom": 17, "magnetic_order": "ferromagnetic", "kind_of_order_is_decided_in_this_method": false}, "notes_on_the_results": {"notes": ["No hyperfine field is given, since in our tests at Eu and Gd its contact part was 3 to 8 times the whole measured field.", "The remaining notes are on the crystal's structure and ground state.", "The magnetic order is undecided, since the lowest states are too close to rank with confidence.", "The gap depends on the order: in r²SCAN and on the same k-points, another state, with opposed spins and no net moment, has a gap that is 0.09 eV wider."]}, "run_times": {"this_property": ["r²SCAN single point with electric field gradients (11 atoms, 288 k-points, spin-polarised): 45 s on 16 vCPUs (Intel Xeon)."]}}